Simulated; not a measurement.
{"series": "Exchange of hydroxide, oxide or water for H₄SiO₄, to give M(VI) with 1 × silicate, at a net charge of −2", "what_changes": "the element M", "about": "These values are gathered from the members' own records, and the series may have further members that aren't given here. A pair of members is compared in the methods that have both. The methods disagree on it if two put it in opposite orders, each by more than any stated margin, and it's otherwise too close to tell if one is within that margin. Signs are counted likewise. A percentage is null where the mean size is within the margin. Agreement between methods doesn't show that they're right.", "quantities": [{"quantity": "log₁₀ K of exchange, with 12 outer waters", "methods_and_checks": ["Single points in def2-TZVPD and SMD water, with any CCSD(T) in a local approximation (DLPNO) and near its basis limit, on B3LYP-D4's structures and vibrations of the lowest forms that a learned potential proposed, at 25 °C. Any CCSD(T) has ωB97M-V's outer waters. All methods share their arrangements, which scatter by about 6 kJ/mol a solute, so small differences between members may be chance. We found too few measured constants of this sort to check it. As a rough guide, this is the check of our binding constants. Against 553 binding constants that were measured, or follow from measured constants, ωB97M-V's values with 12 outer waters were 2.5 powers of ten off on average (50% of their mean size), with a mean error of +1.8.", {"for": ["Mo"], "about": "The local approximation can err more for a metal's oxo ions than for other species. On seven such reactions it was within 0.04 eV of canonical CCSD(T) for four, and off by 1.0, 2.2 and 2.3 powers of ten for the rest, the last being for HMnO₄'s pKa with no outer waters, which it puts at −2.0 against the canonical −4.3 (about 50% off)."}], "members": [{"member": "Mo", "note": "[MoO₄]²⁻ + H₄SiO₄ ⇌ [MoO₃(H₂SiO₄)]²⁻ + H₂O.", "ωB97M-V": -4.0, "PBE0-D3(BJ)": -5.0, "r²SCAN-D4": -5.7, "CCSD(T)": -3.6}, {"member": "W", "note": "[WO₄]²⁻ + H₄SiO₄ ⇌ [WO₃(H₂SiO₄)(H₂O)]²⁻.", "ωB97M-V": -7.2, "PBE0-D3(BJ)": -10.3, "r²SCAN-D4": -9.0}], "agreement": {"margin": 0.5, "all methods": {"on_each_member's_sign": {"agree": 2, "disagree": 0}, "on_each_pair's_order": {"agree": 1, "disagree": 0}}, "PBE0-D3(BJ) against ωB97M-V": {"on_each_member's_sign": {"agree": 2, "disagree": 0}, "on_each_pair's_order": {"agree": 1, "disagree": 0}, "mean_difference": -2.05, "mean_absolute_difference_as_percent_of_the_mean_size": 36.6, "mean_absolute_difference_in_changes_between_members_as_percent_of_their_mean_size": 65.6}, "r²SCAN-D4 against ωB97M-V": {"on_each_member's_sign": {"agree": 2, "disagree": 0}, "on_each_pair's_order": {"agree": 1, "disagree": 0}, "mean_difference": -1.75, "mean_absolute_difference_as_percent_of_the_mean_size": 31.3, "mean_absolute_difference_in_changes_between_members_as_percent_of_their_mean_size": 3.1}}}, {"quantity": "log₁₀ K of exchange, with no outer waters", "methods_and_checks": ["Single points in def2-TZVPD and SMD water, with any CCSD(T) in a local approximation (DLPNO) and near its basis limit, on B3LYP-D4's structures and vibrations of the lowest forms that a learned potential proposed, at 25 °C. Each species' form was chosen by ωB97M-V, allowing for outer waters, and so needn't be its lowest without them, or in another method. We found too few measured constants of this sort to check it. As a rough guide, this is the check of our binding constants. Against 553 binding constants that were measured, or follow from measured constants, ωB97M-V's values with no outer waters were 9.3 powers of ten off on average (185% of their mean size), with a mean error of +9.3.", "The local approximation can err more for a metal's oxo ions than for other species. On seven such reactions it was within 0.04 eV of canonical CCSD(T) for four, and off by 1.0, 2.2 and 2.3 powers of ten for the rest, the last being for HMnO₄'s pKa with no outer waters, which it puts at −2.0 against the canonical −4.3 (about 50% off)."], "members": [{"member": "Mo", "note": "[MoO₄]²⁻ + H₄SiO₄ ⇌ [MoO₃(H₂SiO₄)]²⁻ + H₂O.", "ωB97M-V": -3.0, "PBE0-D3(BJ)": -3.5, "r²SCAN-D4": -3.8, "LC-ωPBE-D3(BJ)": -2.8, "CCSD(T)": -2.6}, {"member": "W", "note": "[WO₄]²⁻ + H₄SiO₄ ⇌ [WO₃(H₂SiO₄)]²⁻ + H₂O.", "ωB97M-V": -3.6, "PBE0-D3(BJ)": -4.1, "r²SCAN-D4": -3.5, "LC-ωPBE-D3(BJ)": -3.4, "CCSD(T)": -3.4}], "agreement": {"margin": 0.5, "all methods": {"on_each_member's_sign": {"agree": 2, "disagree": 0}, "on_each_pair's_order": {"agree": 0, "disagree": 0, "too_close_to_tell": 1}}, "PBE0-D3(BJ) against ωB97M-V": {"on_each_member's_sign": {"agree": 2, "disagree": 0}, "on_each_pair's_order": {"agree": 1, "disagree": 0}, "mean_difference": -0.5, "mean_absolute_difference_as_percent_of_the_mean_size": 15.2, "mean_absolute_difference_in_changes_between_members_as_percent_of_their_mean_size": 0.0}, "r²SCAN-D4 against ωB97M-V": {"on_each_member's_sign": {"agree": 2, "disagree": 0}, "on_each_pair's_order": {"agree": 0, "disagree": 0, "too_close_to_tell": 1}, "mean_difference": -0.35, "mean_absolute_difference_as_percent_of_the_mean_size": 13.6, "mean_absolute_difference_in_changes_between_members_as_percent_of_their_mean_size": 150.0}, "LC-ωPBE-D3(BJ) against ωB97M-V": {"on_each_member's_sign": {"agree": 2, "disagree": 0}, "on_each_pair's_order": {"agree": 1, "disagree": 0}, "mean_difference": 0.2, "mean_absolute_difference_as_percent_of_the_mean_size": 6.1, "mean_absolute_difference_in_changes_between_members_as_percent_of_their_mean_size": 0.0}, "CCSD(T) against ωB97M-V": {"on_each_member's_sign": {"agree": 2, "disagree": 0}, "on_each_pair's_order": {"agree": 1, "disagree": 0}, "mean_difference": 0.3, "mean_absolute_difference_as_percent_of_the_mean_size": 9.1, "mean_absolute_difference_in_changes_between_members_as_percent_of_their_mean_size": 33.3}}}, {"quantity": "the product's shortest bond from the centre to that ligand, in Å", "methods_and_checks": ["B3LYP-D4 in C-PCM water, with no outer waters. Each species' form was chosen by ωB97M-V, allowing for outer waters, and so needn't be its lowest without them, or in another method."], "members": [{"member": "Mo", "note": "In [MoO₃(H₂SiO₄)]²⁻.", "B3LYP-D4": 1.882}, {"member": "W", "note": "In [WO₃(H₂SiO₄)]²⁻.", "B3LYP-D4": 2.048}]}]}